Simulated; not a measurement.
{"formula": "BaGa2Te4", "space_group": "Cccm", "property": "Seebeck coefficient against doping and temperature", "of": {"carriers": "holes"}, "method": {"name": "Boltzmann equation at a constant relaxation time, on r²SCAN's bands with spin–orbit coupling and without rVV10", "program": "The DFT code and BoltzTraP2 26.3.1", "known_error": "In our tests on 18 doped crystals with gaps under 1 eV in r²SCAN, it missed 76 measured coefficients by 24 μV/K in the median, and nine in ten by under 100. Our checks add no k-points between the lines that a note describes, so a value can occasionally be off by several times what they show, above all where many bands cross near an edge, as in a supercell."}, "notes": ["Each mass is that of one parabolic band with as many holes and the same conductivity or Seebeck coefficient. Those are of the holes alone, and count the undoped crystal's own among them.", "The values without an axis are for grains of all orientations side by side.", "While one sign of carrier conducts, the coefficient depends on how the relaxation time changes with energy, and not on its length. The second set of values has scattering in proportion to the density of states, which in doped crystals missed measurements by more, nearly always falling short, and sometimes had the wrong sign.", "The highest power factor is sought among the dopings of 10¹⁷ to 10²¹ per cm³ that give the coefficient the carriers' own sign, and leave the Fermi level within 0.5 eV of the gap.", "Doping only moves the Fermi level in the static crystal's bands, which is crude at 10²¹ per cm³. Phonon drag and polarons are left out, and whether the crystal can be so doped or so heated isn't calculated.", "The remaining notes are on the crystal's structure and ground state.", "Without spin–orbit coupling, a narrow gap in r²SCAN+rVV10 of a compound of Sb, Te, Hg or Tl can be too wide as well as too narrow.", "With spin–orbit coupling a gap in r²SCAN+rVV10 is usually too narrow, so it needn't be nearer the real one than the gap without."], "caution": "Some of these results are doubtful; see the notes after them.", "values": {"net_doping_per_cm3": [1e+18, 1e+19, 1e+20, 1e+21], "seebeck_coefficient_microvolt_per_K": {"300 K": [536, 340, 159, 45], "600 K": [590, 430, 238, 81], "900 K": [-49, 424, 284, 107]}, "seebeck_coefficient_with_scattering_by_density_of_states_microvolt_per_K": {"300 K": [470, 278, 118, 22], "600 K": [230, 371, 188, 47], "900 K": [-377, 26, 227, 67]}, "seebeck_coefficient_by_axis_microvolt_per_K": {"a": {"300 K": [530, 335, 159, 45], "600 K": [599, 430, 239, 82], "900 K": [22, 438, 286, 109]}, "b": {"300 K": [538, 342, 159, 45], "600 K": [586, 431, 238, 79], "900 K": [-77, 418, 284, 105]}, "c": {"300 K": [545, 348, 160, 45], "600 K": [579, 428, 235, 80], "900 K": [-112, 408, 281, 107]}}, "conductivity_over_relaxation_time_1e18_per_ohm_m_s": {"300 K": [0.032, 0.32, 3.2, 27], "600 K": [0.031, 0.3, 3.0, 26], "900 K": [0.13, 0.3, 2.8, 24]}, "conductivity_over_relaxation_time_by_axis_1e18_per_ohm_m_s": {"a": {"300 K": [0.045, 0.44, 4.2, 37], "600 K": [0.042, 0.41, 4.0, 36], "900 K": [0.16, 0.4, 3.8, 34]}, "b": {"300 K": [0.028, 0.28, 2.7, 24], "600 K": [0.027, 0.26, 2.6, 23], "900 K": [0.12, 0.26, 2.4, 21]}, "c": {"300 K": [0.025, 0.25, 2.5, 20], "600 K": [0.025, 0.24, 2.3, 20], "900 K": [0.12, 0.24, 2.1, 18]}}, "undoped_seebeck_coefficient_microvolt_per_K": {"300 K": -556, "600 K": -283, "900 K": -196}, "undoped_seebeck_coefficient_with_scattering_by_density_of_states_microvolt_per_K": {"300 K": -1023, "600 K": -534, "900 K": -368}, "undoped_seebeck_coefficient_by_axis_microvolt_per_K": {"a": {"300 K": -417, "600 K": -210, "900 K": -142}, "b": {"300 K": -610, "600 K": -312, "900 K": -216}, "c": {"300 K": -664, "600 K": -340, "900 K": -240}}, "undoped_conductivity_over_relaxation_time_1e18_per_ohm_m_s": {"300 K": 1.1e-05, "600 K": 0.012, "900 K": 0.16}, "undoped_conductivity_over_relaxation_time_by_axis_1e18_per_ohm_m_s": {"a": {"300 K": 1.2e-05, "600 K": 0.013, "900 K": 0.17}, "b": {"300 K": 1.1e-05, "600 K": 0.011, "900 K": 0.15}, "c": {"300 K": 1.1e-05, "600 K": 0.011, "900 K": 0.15}}, "undoped_carriers_of_each_sign_per_cm3": {"300 K": 80000000000000.0, "600 K": 9e+16, "900 K": 1.2e+18}, "fermi_level_below_the_valence_band_top_eV": {"300 K": [-0.09, -0.03, 0.05, 0.24], "600 K": [-0.24, -0.12, 0.01, 0.23], "900 K": [-0.37, -0.24, -0.05, 0.21]}, "conductivity_mass_in_electron_masses": {"300 K": [0.87, 0.87, 0.89, 1.0], "600 K": [0.93, 0.93, 0.94, 1.1], "900 K": [1.0, 1.0, 1.0, 1.2]}, "seebeck_mass_in_electron_masses": {"300 K": [1.4, 1.4, 1.4, 1.5], "600 K": [1.4, 1.4, 1.4, 1.4], "900 K": [1.4, 1.4, 1.4, 1.3]}, "highest_power_factor_over_relaxation_time_1e10_W_per_m_K2_s": {"300 K": 8.1, "600 K": 21, "900 K": 32}, "doping_at_that_power_factor_per_cm3": {"300 K": 1e+20, "600 K": 4e+20, "900 K": 5e+20}, "seebeck_coefficient_at_that_power_factor_microvolt_per_K": {"300 K": 138, "600 K": 143, "900 K": 160}, "gap_of_these_bands_eV": 0.61}, "structure": {"cell": {"a": 6.743, "b": 12.023, "c": 12.06}, "sites": [["Ba", "4a", 0, 0, 0.25], ["Ga", "8l", 0.0007, 0.2551, 0], ["Te", "8k", 0.25, 0.25, 0.1686], ["Te", "8l", 0.2433, 0.9186, 0]], "relaxed_in": "r²SCAN+rVV10", "starting_structure": "a calculated one from the Alexandria database"}, "ground_state": {"method": "r²SCAN+rVV10", "program": "dft", "energy_above_hull_meV_per_atom": 0, "magnetic_order": "none"}, "notes_on_the_results": {"notes": ["The undoped crystal's own electrons and holes change the coefficient by 10 μV/K or more up to 10¹⁸ per cm³ at 600 K and up to 10¹⁹ at 900 K, and the second set's often at heavier doping and lower temperature too. Those values, of which some even have their sign reversed, hang on the gap, and on giving electrons and holes the same relaxation time. r²SCAN usually makes a gap too narrow. HSE06 gives these bands a gap of 0.95 eV.", "The bands have a gap of 0.61 eV, against a gap of 0.85 eV without spin–orbit coupling.", "The sums count the calculated bands' states within 1.2 eV of the band edges, with BoltzTraP2's limit on the Fermi function's argument (fd._FD_XMAX) set to 60. For the second set, our script finds the mean squared velocity at each energy in bins of 0.005 meV, on up to eight randomly shifted k-meshes.", "BoltzTraP2 interpolated the bands from 364 k-points that symmetry leaves distinct, and misses further points near the edges by about 1 meV. The crystal's lattice planes lie up to 12.1 Å apart, so each k-point near a band edge was put on a line of 12 across the zone, at right angles to those planes. As a check, the sums were repeated with lines of half as many, and with a Fourier series that is smoother from one line to the next, each time with other random shifts. That changes the given tables of Seebeck coefficients and conductivities by 4% or less, with a coefficient's size taken as at least 86 μV/K and at most 500.", "The undoped values hang on the gap, and the coefficient above all on the assumption that electrons and holes have the same relaxation time. At 300 and 600 K they hold only for a perfect crystal, since a real one's defects can outnumber so few carriers."]}, "run_times": {"this_property": ["r²SCAN single point, 2 runs (14 atoms): 17 s (24 k-points) and 35 s (108 k-points) on 4 vCPUs (AMD EPYC).", "r²SCAN single point with band energies (14 atoms, 48 k-points, bands at 56 k-points): 15 s on 16 vCPUs (AMD EPYC).", "r²SCAN single point with band energies (14 atoms, 48 k-points, bands at 21 k-points): 31 s on 4 vCPUs (AMD EPYC).", "r²SCAN+SOC single point with band energies, 3 runs (14 atoms, 48 k-points): from 46 s (bands at 26 k-points) to 2.4 min (bands at 102 k-points) on 16 vCPUs (Intel Xeon), summing to 4.4 min.", "r²SCAN+SOC single point with band energies, 2 runs (14 atoms, 48 k-points): 1.8 min (bands at 104 k-points) and 3.0 min (bands at 103 k-points) on 16 vCPUs (Intel Xeon).", "BoltzTraP2, band interpolation and Boltzmann transport, 3 runs (14 atoms, 10 bands): from 7 s (289 irreducible k-points) to 8 s (364 irreducible k-points) on 4 vCPUs (AMD EPYC), summing to 23 s.", "Together these used 2.6 vCPU-hours."]}}